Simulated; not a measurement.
{"formula": "Rb4CrSe4", "space_group": "P4_2/nmc", "property": "effective masses", "method": {"name": "r²SCAN+rVV10 without spin–orbit coupling or phonons, as the bare bands' conductivity masses, averaged over each edge's carriers at 300 K", "program": "The DFT code and BoltzTraP2 26.3.1"}, "notes": ["A carrier's mass is the harmonic mean over directions.", "The distance to the next band is the least at one k-point, among the states within 0.1 eV of the edge.", "A density-of-states mass is that of one band with both spins which would hold as many carriers.", "The moments are held in their order, which a real crystal may have lost at 300 K. Another order, even of nearly the same energy, can halve or double a heavy mass.", "Coordinates of k are in the reciprocal axes of the conventional cell.", "The remaining notes are on the crystal's structure and ground state.", "Without a U, the gap in r²SCAN+rVV10 of a compound with moments on an open d shell can be several times too narrow.", "r²SCAN+rVV10 can choose the wrong magnetic order, or give one to a crystal that really has none."], "caution": "Some of these results are doubtful; see the notes after them.", "structure": {"origin_choice": 2, "cell": {"a": 9.429, "c": 7.146}, "sites": [["Rb", "8g", 0.25, 0.0277, 0.5953], ["Cr", "2a", 0.75, 0.25, 0.75], ["Se", "8g", 0.25, 0.5438, 0.0712]], "relaxed_in": "r²SCAN+rVV10", "starting_structure": "a calculated one from the Alexandria database"}, "values": {"electron_mass_mₑ": 3.0, "electron_masses_by_direction_mₑ": {"in the ab plane": 2.2, "along c": 11}, "electron_density_of_states_mass_mₑ": 5.1, "effective_density_of_conduction_states_at_300_K_per_cm3": 2.9e+20, "conduction_bottom_at": "near k = (0.44, 0, 0.47)", "distance_to_the_next_conduction_band_of_its_spin_eV": 0.0, "distance_to_the_conduction_bottom_of_the_other_spin_eV": 1.0, "hole_mass_mₑ": 3.1, "hole_masses_by_direction_mₑ": {"in the ab plane": 2.6, "along c": 5.6}, "hole_density_of_states_mass_mₑ": 1.8, "effective_density_of_valence_states_at_300_K_per_cm3": 6.2e+19, "valence_top_at": "Γ", "distance_to_the_next_valence_band_of_its_spin_eV": 0.07, "distance_to_the_valence_top_of_the_other_spin_eV": 0.56}, "ground_state": {"method": "r²SCAN+rVV10", "program": "dft", "energy_above_hull_meV_per_atom": 3, "magnetic_order": "ferromagnetic", "kind_of_order_is_decided_in_this_method": false}, "notes_on_the_results": {"notes": ["The gap of these bands, 0.98 eV, is well under HSE06's, 1.88, but HSE06 can overstate the gaps of such compounds, so either may be the nearer.", "The remaining notes are on the crystal's structure and ground state.", "The magnetic order is undecided, since the lowest states are too close to rank with confidence. The spins lie 7.1 Å or more apart and hardly couple, so they would be paramagnetic at all but the lowest temperatures.", "The gap depends on the order: in r²SCAN+rVV10 and on the same k-points, another state, with opposed spins and no net moment, has a gap that is 0.15 eV wider."], "on_the_method": {"known_error": "We have no test on magnets or on bands as narrow as its electrons' and holes', whose masses depend strongly on the functional, and whose real carriers often hop as small polarons."}}, "run_times": {"this_property": ["r²SCAN+rVV10 single point with band energies, 7 runs (18 atoms, 64 k-points, spin-polarised): from 17 s (bands at 2 k-points) to 2.5 min (bands at 320 k-points) on 16 vCPUs (Intel Xeon), summing to 8.7 min.", "BoltzTraP2, band interpolation and Boltzmann transport (18 atoms, 10 bands, 401 irreducible k-points): 6 s on 4 vCPUs (Intel Xeon).", "Together these used 2.3 vCPU-hours."]}}